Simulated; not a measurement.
{"formula": "SrMgGa", "space_group": "P4/nmm", "property": "electric field gradients and quadrupole couplings", "method": {"name": "r²SCAN", "program": "dft", "known_error": "In our tests on 74 crystals, 83 quadrupole couplings of various elements lay typically 10% from the measured ones, and within 25% four times in five, though small ones can be far off."}, "notes": ["The gradients are for atoms at rest. Vzz is the tensor's principal value of largest size. A coupling is the size of eQVzz/h, for the isotope's tabulated quadrupole moment Q (Stone, IAEA, INDC(NDS)-0833, 2021)."], "caution": "Some of these results are doubtful; see the notes after them.", "structure": {"origin_choice": 2, "cell": {"a": 4.641, "c": 7.723}, "sites": [["Sr", "2c", 0.25, 0.25, 0.3401], ["Mg", "2a", 0.75, 0.25, 0], ["Ga", "2c", 0.25, 0.25, 0.7849]], "relaxed_in": "r²SCAN", "starting_structure": "a calculated one from the Alexandria database"}, "values": {"sites": {"Sr": {"Vzz_1e21_V_per_m2": 1.92, "asymmetry": 0.0, "isotope": "87Sr", "quadrupole_coupling_size_MHz": 14.1, "highest_NQR_line_MHz": 2.36}, "Mg": {"Vzz_1e21_V_per_m2": 0.26, "asymmetry": 0.0, "isotope": "25Mg", "quadrupole_coupling_size_MHz": 1.23, "highest_NQR_line_MHz": 0.368}, "Ga": {"Vzz_1e21_V_per_m2": 1.3, "asymmetry": 0.0, "Vzz_axis": "along c", "isotope": "69Ga", "quadrupole_coupling_size_MHz": 5.37, "highest_NQR_line_MHz": 2.68}}}, "ground_state": {"method": "r²SCAN", "program": "dft", "energy_above_hull_meV_per_atom": 0, "magnetic_order": "none"}, "notes_on_the_results": {"notes": ["At Ga, a coarser mesh of k-points changes the gradient by 14%.", "By Löwdin's projections, Ga's p orbital along the axis of Vzz holds 1.03 electrons, and the two across it 1.02 each on average. These counts move charge from anions to cations, so they compare only between sites with like neighbours, and to about 0.03 electron. In our tests an imbalance of under 0.2 electron followed the gradient poorly.", "At Sr and Mg, a coarser mesh of k-points may change the gradient by up to a quarter, or by 0.04 × 10²¹ V/m² where it is small."]}, "run_times": {"this_property": ["r²SCAN single point with electric field gradients (6 atoms, 2,268 k-points): 8 s on 16 vCPUs (AMD EPYC).", "r²SCAN single point with electric field gradients (6 atoms, 1,210 k-points): 13 s on 4 vCPUs (AMD EPYC).", "r²SCAN single point (6 atoms, 512 k-points): 10 s on 4 vCPUs (AMD EPYC).", "Together these used 3.7 vCPU-minutes."]}}